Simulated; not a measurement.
{"formula": "Ti2MnCoIr2Ga2", "space_group": "P-4m2", "property": "electric field gradients and quadrupole couplings", "method": {"name": "r²SCAN", "program": "dft", "known_error": "In our tests on 74 crystals, none a known magnet or with a U, 83 quadrupole couplings lay typically 10% from the measured ones, but small ones can be far off, and in four salts with nearly degenerate d orbitals Fe's Mössbauer splittings were mostly 1.6 to 3 times too large."}, "notes": ["Spin–orbit coupling is left out, which can move the gradients at and beside Ir. In our tests it moved some heavy elements' by next to nothing, and Bi's in Bi₂Se₃ by over half.", "The gradients are those of the magnetic state, whose order, uneven filling of the orbitals or slight distortion can give a site a gradient or an asymmetry that the structure's symmetry forbids. An NQR line leaves out the hyperfine field of that order, which would split it.", "The remaining notes are on the crystal's structure and ground state.", "r²SCAN puts the magnetic metals Cr, Fe and Co too low in energy beside many of their compounds, so one that has been made can seem unstable, most of all where that element is among its competing phases.", "r²SCAN can give a metal moments that are too large, or that the real one lacks, and can choose the wrong order."], "caution": "Some of these results are doubtful; see the notes after them.", "structure": {"cell": {"a": 4.247, "c": 6.192}, "sites": [["Ti", "2g", 0, 0.5, 0.2595], ["Mn", "1a", 0, 0, 0], ["Co", "1c", 0.5, 0.5, 0.5], ["Ir", "1b", 0.5, 0.5, 0], ["Ir", "1d", 0, 0, 0.5], ["Ga", "2g", 0, 0.5, 0.7428]], "relaxed_in": "r²SCAN", "starting_structure": "a calculated one from the Open Quantum Materials Database"}, "values": {"sites": null}, "ground_state": {"method": "r²SCAN", "program": "dft", "energy_above_hull_meV_per_atom": 17, "magnetic_order": "ferrimagnetic"}, "notes_on_the_results": {"notes": ["The gradients are for atoms at rest. Vzz is the tensor's principal value of largest size, in 10²¹ V/m², and η its asymmetry. C_Q is the size of eQVzz/h, for ¹⁹¹Ir, which has spin 3/2 and Q = +816 mb (Stone, IAEA, INDC(NDS)-0833, 2021). A site's number counts its element's sites in the structure's order. None is given as a value, since a gradient at Ir didn't settle.", "The gradient at Ir1 didn't settle, since its Vzz of about −0.40 changes by 0.11 on a coarser mesh of k-points.", "At Ir2, Vzz = +3.26 along c and η = 0, so ¹⁹¹Ir has C_Q = 64.4 MHz and its NQR line at 32.2 MHz.", "By Löwdin's projections, Ir2's d orbitals hold 8.04 electrons, and dxy + dx²−y² − (dxz + dyz)/2 − dz² is −0.02, with z along the axis of Vzz. These counts move charge from anions to cations, so they compare only between sites with like neighbours, and to about 0.03 electron. A positive imbalance makes Vzz more positive, but uneven p orbitals, which aren't counted, often outweigh it.", "Vzz at other sites: Ti +0.37, Mn +0.48, Co +0.68, Ga −0.98.", "At another element's site that isn't called unsure, a coarser mesh of k-points may change the gradient by up to a quarter, or by 0.04 × 10²¹ V/m² where it is small."]}, "run_times": {"this_property": ["r²SCAN single point with electric field gradients, 2 runs (8 atoms, spin-polarised, 800 eV cutoff): 2.6 min (1,694 k-points) and 4.8 min (3,528 k-points) on 16 vCPUs (AMD EPYC).", "r²SCAN single point (8 atoms, 768 k-points, spin-polarised): 2.2 min on 4 vCPUs (AMD EPYC).", "Together these used 2.1 vCPU-hours."]}}